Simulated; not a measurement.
{"series": "Al(CH3CH(CH2)CH3)2(acac)* (CH3CH(CH2)CH3 is isobutyl, C4H9) (acac is acetylacetonate, C5H7O2), on the clean faces of conductors", "what_changes": "the face", "about": "These values are gathered from the members' own records, and the series may have further members that aren't given here. A pair of members is compared in the methods that have both. The methods disagree on it if two put it in opposite orders, each by more than any stated margin, and it's otherwise too close to tell if one is within that margin. Signs are counted likewise. A percentage is null where the mean size is within the margin. Agreement between methods doesn't show that they're right.", "quantities": [{"quantity": "the energy of Al(CH3CH(CH2)CH3)2(acac)(g) → Al(CH3CH(CH2)CH3)2(acac)*, in eV", "methods_and_checks": ["Plane-wave PAW DFT. rev-vdW-DF2 made the structures and vibrations, from starts that learned potentials proposed, and r²SCAN+rVV10, optB88-vdW and RPBE are single points on those structures. optB88-vdW is close kin to rev-vdW-DF2, so their agreement shows little, and RPBE has no dispersion, so it binds large fragments too weakly. A star marks what is adsorbed. Each fragment is alone in its cell on a clean face, where a film that grows is crowded and rough. Energies are electronic, with no zero-point energy unless they say so. Against 9 binding energies of H, O and small molecules on Ru, Rh and Ir, derived from measurements, the mean absolute error was 0.33 eV (29% of the mean size) in rev-vdW-DF2, 0.49 (43%) in r²SCAN+rVV10, 0.33 (29%) in optB88-vdW and 0.29 (25%) in RPBE. In rev-vdW-DF2, all of them were too strong. RPBE's error is mostly that of NH₃ and two alkanes, which it binds too weakly or not at all. In rev-vdW-DF2, 7 differences between them of over 0.2 eV (0.61 on average) were 25% off, and 100% had the right sign. So rev-vdW-DF2 missed our pass mark (0.2 eV and 25%, with differences under 50% off and 85% right in sign). Trends between faces are barely tested. No measured case had a halogen, a precursor or a large ligand, or was on Mo or a compound. In all 26 whole reactions that were checked against tabulated enthalpies (of metal halides, carbonyls and RuO₄), all four methods put the way from the gaseous precursor to the film too far uphill, by a mean 1.6 to 1.9 eV a molecule (47% to 57% of the mean size). Their spread doesn't show this error, and how it's shared among the steps is unknown."], "members": [{"member": "Al₃Sc(111)", "rev-vdW-DF2": -1.61, "r²SCAN+rVV10": -1.7, "optB88-vdW": -1.73, "RPBE": 0.93}, {"member": "CoAl(110)", "rev-vdW-DF2": -2.07, "r²SCAN+rVV10": -2.36, "optB88-vdW": -2.08, "RPBE": 0.73}, {"member": "IrAl(110)", "rev-vdW-DF2": -1.95, "r²SCAN+rVV10": -2.28, "optB88-vdW": -1.98, "RPBE": 0.79}, {"member": "NiAl(100)", "rev-vdW-DF2": -3.43, "r²SCAN+rVV10": -3.77, "optB88-vdW": -3.62, "RPBE": -1.01}, {"member": "NiAl(110)", "rev-vdW-DF2": -1.21, "r²SCAN+rVV10": -1.45, "optB88-vdW": -1.32, "RPBE": 1.4}, {"member": "RhAl(110)", "rev-vdW-DF2": -1.79, "r²SCAN+rVV10": -2.13, "optB88-vdW": -1.84, "RPBE": 1.01}, {"member": "RuAl(100)", "rev-vdW-DF2": -2.91, "r²SCAN+rVV10": -2.91, "optB88-vdW": -3.13, "RPBE": -0.7}, {"member": "RuAl(110)", "rev-vdW-DF2": -2.47, "r²SCAN+rVV10": -2.91, "optB88-vdW": -2.42, "RPBE": 0.61}, {"member": "η₂-CuAl(001)", "rev-vdW-DF2": -2.44, "r²SCAN+rVV10": -2.58, "optB88-vdW": -2.74, "RPBE": -0.16}, {"member": "θ-CuAl₂(001)", "rev-vdW-DF2": -2.16, "r²SCAN+rVV10": -2.16, "optB88-vdW": -2.4, "RPBE": -0.07}, {"member": "θ-CuAl₂(101)", "rev-vdW-DF2": -1.21, "r²SCAN+rVV10": -1.32, "optB88-vdW": -1.4, "RPBE": 0.92}], "agreement": {"margin": 0.05, "all methods but RPBE": {"on_each_member's_sign": {"agree": 11, "disagree": 0}, "on_each_pair's_order": {"agree": 48, "disagree": 4, "too_close_to_tell": 3}}, "all methods": {"on_each_member's_sign": {"agree": 4, "disagree": 7}, "on_each_pair's_order": {"agree": 45, "disagree": 7, "too_close_to_tell": 3}}, "r²SCAN+rVV10 against rev-vdW-DF2": {"on_each_member's_sign": {"agree": 11, "disagree": 0}, "on_each_pair's_order": {"agree": 49, "disagree": 2, "too_close_to_tell": 4}, "mean_difference": -0.211, "mean_absolute_difference_as_percent_of_the_mean_size": 10.0, "mean_absolute_difference_in_changes_between_members_as_percent_of_their_mean_size": 22.3}, "optB88-vdW against rev-vdW-DF2": {"on_each_member's_sign": {"agree": 11, "disagree": 0}, "on_each_pair's_order": {"agree": 52, "disagree": 0, "too_close_to_tell": 3}, "mean_difference": -0.128, "mean_absolute_difference_as_percent_of_the_mean_size": 6.5, "mean_absolute_difference_in_changes_between_members_as_percent_of_their_mean_size": 16.4}, "RPBE against rev-vdW-DF2": {"on_each_member's_sign": {"agree": 4, "disagree": 7}, "on_each_pair's_order": {"agree": 49, "disagree": 3, "too_close_to_tell": 3}, "mean_difference": 2.52, "mean_absolute_difference_as_percent_of_the_mean_size": 119.1, "mean_absolute_difference_in_changes_between_members_as_percent_of_their_mean_size": 47.8}}}]}